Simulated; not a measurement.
{"formula": "BaYAgSe3", "space_group": "P2_1/m", "property": "surface energy and band edges", "of": {"face": "(1 0 -1)", "termination": "Ba, with Se at 1.35 Å beneath it as cut"}, "method": {"name": "r²SCAN+rVV10 on a slab, with HSE06 for the band edges that are marked so", "program": "dft", "known_error": "In our tests on ten faces, ionisation energies were on average 0.4 eV off in HSE06 and 0.8 in r²SCAN, and up to 1.1 and 1.7 too low (MgO), and seven faces' affinities 0.3 and 0.4 eV off on average, and up to 0.9 and 1.2; the surface energy is untested."}, "notes": ["The cut breaks 13.0 Ba–Se (3.26 to 3.43 Å) bonds per nm², for the two new faces together.", "The slab is bare and stoichiometric. A learned potential (PET-OMat) chose its cut and starting positions, from which r²SCAN+rVV10 relaxed it, with its middle held. A reconstruction may have been missed.", "The remaining notes are on the crystal's structure and ground state.", "r²SCAN+rVV10 puts Cu's and Ag's filled d levels too high, so such a compound's gap is typically 0.6 to 1.1 eV too narrow, and can close."], "values": {"surface_energy_J_per_m2": 0.76, "ionisation_energy_eV": 2.91, "electron_affinity_eV": 1.7, "ionisation_energy_hse06_eV": 3.19, "electron_affinity_hse06_eV": 1.49, "gap_at_face_eV": 1.21, "tensile_surface_stress_averaged_over_directions_N_per_m": -0.5, "outer_atoms_move_out_from_slab_middle_A": {"Ba": -0.44}}, "structure": {"cell": {"a": 8.602, "b": 4.232, "c": 9.459, "beta": 105.95}, "sites": [["Ag", "2e", 0.0858, 0.25, 0.0883], ["Ba", "2e", 0.207, 0.25, 0.7493], ["Y", "2e", 0.6787, 0.25, 0.6587], ["Se", "2e", 0.1033, 0.25, 0.3721], ["Se", "2e", 0.5503, 0.25, 0.3448], ["Se", "2e", 0.7471, 0.25, 0.9718]], "relaxed_in": "r²SCAN+rVV10", "starting_structure": "a calculated one from the Alexandria database", "slab": {"atoms": 36, "thickness_A": 21.5, "surface_cell": {"a": 4.23, "b": 10.9, "gamma": 90.0}}}, "ground_state": {"method": "r²SCAN+rVV10", "program": "dft", "energy_above_hull_meV_per_atom": 8, "magnetic_order": "none"}, "notes_on_the_results": {"notes": ["The remaining notes are on the crystal's structure and ground state.", "The crystal lies 8 meV per atom above another structure of this formula, a measured one (COD 1509225) in space group Cmcm."]}, "run_times": {"this_property": ["The learned potential PET-OMat, first guess at the structure, which DFT may not use (12 atoms): 12 s on 4 vCPUs (AMD EPYC).", "The learned potential PET-OMat, screening and relaxations of candidate slabs, 3 runs (at most 128 atoms): from 43 s (1 face) to 3.0 min (13 faces) on 16 vCPUs (AMD EPYC), summing to 4.7 min.", "r²SCAN+rVV10 relaxation in a fixed cell, 6 runs (8 k-points, cell with vacuum): from 24 s to 46 s (both of those: 24 atoms, 5 steps) on 16 vCPUs (Intel Xeon), summing to 3.8 min.", "r²SCAN+rVV10 single point, 6 runs (cell with vacuum): from 17 s (24 atoms, 15 k-points) to 37 s (24 atoms, 10 k-points) on 16 vCPUs (Intel Xeon), summing to 2.8 min.", "r²SCAN+rVV10 single point, 6 runs: from 18 s (12 atoms, 45 k-points) to 43 s (24 atoms, 6 k-points, cell with vacuum) on 4 vCPUs (Intel Xeon), summing to 2.8 min.", "r²SCAN+rVV10 single point with band energies, 3 runs (36 atoms, cell with vacuum): from 67 s (15 k-points, bands at 26 k-points) to 1.7 min (10 k-points, bands at 21 k-points) on 16 vCPUs (Intel Xeon), summing to 4.2 min.", "r²SCAN+rVV10 single point with band energies, 2 runs (12 atoms, bands at 1 k-point): 15 s (30 k-points) and 20 s (48 k-points) on 4 vCPUs (Intel Xeon).", "HSE06 single point with band energies (12 atoms, 48 k-points, bands at 1 k-point): 33 s on 16 vCPUs (Intel Xeon).", "HSE06 single point, 3 runs (24 atoms, 6 k-points, cell with vacuum): 53 s to 1.8 min each on 16 vCPUs (Intel Xeon), summing to 3.7 min.", "Together these used 5.5 vCPU-hours.", "These runs were for 3 cuts of its faces together."]}}